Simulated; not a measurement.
{"formula": "Pd2PtAg5", "space_group": "Pbam", "property": "orbital make-up of the electronic states", "method": {"name": "r²SCAN, with Löwdin's projections of the states", "program": "our DFT code", "known_error": "In our tests on 61 crystals, our DFT code and VASP agreed within 0.05 eV on a centre and 1 point on a share nine times in ten, but another choice of orbitals often changes a share by 10 to 60% of itself, and typically moves a centre by 0.1 eV, or by 0.3 for an early metal's d and 0.7 for a metal's p."}, "notes": ["Our DFT code projects the states on free atoms' orbitals, made orthogonal by Löwdin's method, and our own script averages over energy, so counts and shares are approximate.", "A shell's centre is the mean energy of the middle 80% of its filled states, over all its element's atoms, and its marks are the means around their 10% and 90% points. Its count includes its share of the bonds, so a formally empty shell has one too.", "Energies are from the Fermi level, and states are counted down to −12 eV. A shell may have gaps between its marks, so its centre is a mean and needn't be a level. Weight in a distant band can pull a mark far out, and the centre too.", "Densities of states are of both spins, and are converged to about 5%, except beside narrow peaks and in dips. Those at the Fermi level are averaged over about 0.1 eV, so beside a steep edge they take in its tail.", "The rest of the states lies in shells that aren't named, such as most elements' outer s, or in no orbital, as between the atoms. Most metals' empty p shells aren't projected on, so their neighbours' counts and shares take in part of that weight.", "These states are calculated without spin–orbit coupling, which would split Pt 5d."], "structure": {"cell": {"a": 5.673, "b": 11.345, "c": 4.055}, "sites": [["Pd", "4g", 0.2492, 0.1234, 0], ["Pt", "2b", 0, 0, 0.5], ["Ag", "2d", 0, 0.5, 0.5], ["Ag", "4g", 0.2523, 0.3756, 0], ["Ag", "4h", -0.0035, 0.7518, 0.5]], "relaxed_in": "r²SCAN", "starting_structure": "a calculated one from the Alexandria database"}, "values": {"filled_shells": {"Pd 4d": {"electrons_per_atom": 9.5, "centre_eV": -2.02, "lower_mark_eV": -4.6, "upper_mark_eV": -0.8}, "Pt 5d": {"electrons_per_atom": 9.3, "centre_eV": -2.24, "lower_mark_eV": -4.9, "upper_mark_eV": -0.6}, "Ag 4d": {"electrons_per_atom": 9.8, "centre_eV": -4.42, "lower_mark_eV": -5.7, "upper_mark_eV": -2.5}}, "states_at_the_fermi_level_per_eV_per_atom": 0.33, "mean_states_per_eV_per_atom_in_ranges_from_the_fermi_level": {"−1.5 to 0 eV": 1.07, "−0.3 to 0 eV": 0.41, "0 to 0.3 eV": 0.29, "0 to 1.5 eV": 0.26}, "shares_at_the_fermi_level_percent": {"Pd 4d": 27, "Pt 5d": 23, "Ag 4d": 10, "the rest": 39}, "states_at_the_fermi_level_per_eV_per_atom_of_its_element": {"Pd 4d": 0.36, "Pt 5d": 0.62, "Ag 4d": 0.054}}, "ground_state": {"method": "r²SCAN", "program": "our DFT code", "energy_above_hull_meV_per_atom": 26, "magnetic_order": "none"}, "notes_on_the_results": {"notes": ["Within 1.5 eV of the Fermi level the density of states, per eV and atom and averaged over about 0.1 eV, is highest (1.83) at −0.95 eV. Within 1.5 eV of the Fermi level it is lowest (0.21) at +1.20 eV."]}, "run_times": {"this_property": ["Our DFT code, r²SCAN single point with density of states (16 atoms, 162 k-points, 1,152-point k-mesh for the density of states): 84 s on 16 vCPUs (Intel Xeon)."]}}